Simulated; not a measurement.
{"formula": "HfP2", "space_group": "Pnma", "property": "shifts of the vibrations at Γ with pressure", "method": {"name": "harmonic modes at Γ, from force constants by perturbation theory in r²SCAN, in cells with 2% less and more volume, with the shape and atoms relaxed", "program": "The DFT code, with our own scripts for the modes and their slopes", "known_error": "In our only test on a metal, Sb, the slope was nearly twice the measured one, while in 14 insulators without moments, half of 62 measured slopes, all under 10 cm⁻¹ per GPa, were met within 0.4."}, "notes": ["A Grüneisen parameter is −d ln ν/d ln V, and a slope is that times the frequency over the bulk modulus, both at zero pressure and 0 K.", "In our tests, two codes' Grüneisen parameters differed by up to 0.15 for lines above 170 cm⁻¹, and mostly by up to 0.4 for those from 90 to 150, and none under 90 was compared. For a line near 90 cm⁻¹ that pressure softens fast, they were −5.9 and −4.4.", "In our tests on 20 non-magnetic metals in r²SCAN, 1.5 times the k-points along each axis changed the highest line's Grüneisen parameter by 3% or less in 18, and by 10 and 14% in the other two.", "The k-points can move a metal's low modes far: in our tests a denser mesh raised one by half in one metal, and made a large imaginary one real in another.", "The values leave out spin–orbit coupling.", "The remaining notes are on the crystal's structure and ground state.", "A real form can lie above another if it is made at high pressure or temperature. DFT can also misrank two forms, as r²SCAN puts rutile above anatase, and hcp Co above bcc."], "caution": "Some of these results are doubtful; see the notes after them.", "structure": {"cell": {"a": 6.474, "b": 3.506, "c": 8.672}, "sites": [["Hf", "4c", 0.2207, 0.25, 0.1634], ["P", "4c", 0.0932, 0.25, 0.8558], ["P", "4c", 0.1088, 0.25, 0.4607]], "relaxed_in": "r²SCAN", "starting_structure": "a calculated one from the Materials Project"}, "values": {"highest_mode_slope_cm-1_per_GPa": 2.3, "highest_mode_gruneisen_parameter": 0.78, "least_gruneisen_parameter_of_modes_from_50_cm-1": 0.4, "modes": [{"frequency_cm-1": 82, "symmetry": "B1g", "allowed_in": "Raman", "gruneisen_parameter": 0.5, "slope_cm-1_per_GPa": 0.3, "kinetic_energy_and_motion": "Hf 89%"}, {"frequency_cm-1": 93, "symmetry": "Ag", "allowed_in": "Raman", "gruneisen_parameter": 0.4, "slope_cm-1_per_GPa": 0.3, "kinetic_energy_and_motion": "Hf 90%"}, {"frequency_cm-1": 100, "symmetry": "Au", "allowed_in": "neither Raman nor infrared", "gruneisen_parameter": 1.5, "slope_cm-1_per_GPa": 1.1, "kinetic_energy_and_motion": "Hf 82%, P 18%"}, {"frequency_cm-1": 111, "symmetry": "B3g", "allowed_in": "Raman", "gruneisen_parameter": 2.1, "slope_cm-1_per_GPa": 1.7, "kinetic_energy_and_motion": "Hf 97%"}, {"frequency_cm-1": 118, "symmetry": "B1u", "allowed_in": "infrared", "gruneisen_parameter": 1.0, "slope_cm-1_per_GPa": 0.8, "kinetic_energy_and_motion": "Hf 84%, P 16%"}, {"frequency_cm-1": 123, "symmetry": "Ag", "allowed_in": "Raman", "gruneisen_parameter": 1.4, "slope_cm-1_per_GPa": 1.2, "kinetic_energy_and_motion": "Hf 93%"}, {"frequency_cm-1": 125, "symmetry": "B3u", "allowed_in": "infrared", "gruneisen_parameter": 1.6, "slope_cm-1_per_GPa": 1.5, "kinetic_energy_and_motion": "Hf 80%, P 20%"}, {"frequency_cm-1": 145, "symmetry": "B2g", "allowed_in": "Raman", "gruneisen_parameter": 1.4, "slope_cm-1_per_GPa": 1.5, "kinetic_energy_and_motion": "Hf 98%"}, {"frequency_cm-1": 157, "symmetry": "B2g", "allowed_in": "Raman", "gruneisen_parameter": 1.9, "slope_cm-1_per_GPa": 2.1, "kinetic_energy_and_motion": "Hf 98%"}, {"frequency_cm-1": 188, "symmetry": "Au", "allowed_in": "neither Raman nor infrared", "gruneisen_parameter": 2.02, "slope_cm-1_per_GPa": 2.8, "kinetic_energy_and_motion": "P 82%, Hf 18%"}, {"frequency_cm-1": 197, "symmetry": "B2u", "allowed_in": "infrared", "gruneisen_parameter": 1.82, "slope_cm-1_per_GPa": 2.6, "kinetic_energy_and_motion": "P 88%"}, {"frequency_cm-1": 214, "symmetry": "B1u", "allowed_in": "infrared", "gruneisen_parameter": 1.66, "slope_cm-1_per_GPa": 2.6, "kinetic_energy_and_motion": "P 89%"}, {"frequency_cm-1": 226, "symmetry": "B3u", "allowed_in": "infrared", "gruneisen_parameter": 1.86, "slope_cm-1_per_GPa": 3.1, "kinetic_energy_and_motion": "P 78%, Hf 22%; stretches P–P"}, {"frequency_cm-1": 247, "symmetry": "Au", "allowed_in": "neither Raman nor infrared", "gruneisen_parameter": 1.54, "slope_cm-1_per_GPa": 2.8, "kinetic_energy_and_motion": "P 100%"}, {"frequency_cm-1": 256, "symmetry": "B3u", "allowed_in": "infrared", "gruneisen_parameter": 1.68, "slope_cm-1_per_GPa": 3.2, "kinetic_energy_and_motion": "P 85%"}, {"frequency_cm-1": 259, "symmetry": "B3g", "allowed_in": "Raman", "gruneisen_parameter": 1.55, "slope_cm-1_per_GPa": 3.0, "kinetic_energy_and_motion": "P 99%; stretches P–P"}, {"frequency_cm-1": 265, "symmetry": "B3u", "allowed_in": "infrared", "gruneisen_parameter": 1.84, "slope_cm-1_per_GPa": 3.6, "kinetic_energy_and_motion": "P 94%"}, {"frequency_cm-1": 270, "symmetry": "B1g", "allowed_in": "Raman", "gruneisen_parameter": 1.76, "slope_cm-1_per_GPa": 3.5, "kinetic_energy_and_motion": "P 99%; stretches P–P"}, {"frequency_cm-1": 272, "symmetry": "B2u", "allowed_in": "infrared", "gruneisen_parameter": 1.71, "slope_cm-1_per_GPa": 3.4, "kinetic_energy_and_motion": "P 87%"}, {"frequency_cm-1": 273, "symmetry": "Ag", "allowed_in": "Raman", "gruneisen_parameter": 1.61, "slope_cm-1_per_GPa": 3.2, "kinetic_energy_and_motion": "P 96%; stretches P–P"}, {"frequency_cm-1": 277, "symmetry": "B2g", "allowed_in": "Raman", "gruneisen_parameter": 1.2, "slope_cm-1_per_GPa": 2.4, "kinetic_energy_and_motion": "P 99%"}, {"frequency_cm-1": 282, "symmetry": "Ag", "allowed_in": "Raman", "gruneisen_parameter": 1.44, "slope_cm-1_per_GPa": 3.0, "kinetic_energy_and_motion": "P 93%"}, {"frequency_cm-1": 285, "symmetry": "B1g", "allowed_in": "Raman", "gruneisen_parameter": 1.54, "slope_cm-1_per_GPa": 3.2, "kinetic_energy_and_motion": "P 90%; stretches P–P"}, {"frequency_cm-1": 289, "symmetry": "B1u", "allowed_in": "infrared", "gruneisen_parameter": 1.47, "slope_cm-1_per_GPa": 3.1, "kinetic_energy_and_motion": "P 87%"}, {"frequency_cm-1": 296, "symmetry": "B1u", "allowed_in": "infrared", "gruneisen_parameter": 1.49, "slope_cm-1_per_GPa": 3.2, "kinetic_energy_and_motion": "P 94%; stretches P–P"}, {"frequency_cm-1": 299, "symmetry": "B3g", "allowed_in": "Raman", "gruneisen_parameter": 1.46, "slope_cm-1_per_GPa": 3.2, "kinetic_energy_and_motion": "P 98%; stretches P–P"}, {"frequency_cm-1": 313, "symmetry": "B2g", "allowed_in": "Raman", "gruneisen_parameter": 1.14, "slope_cm-1_per_GPa": 2.6, "kinetic_energy_and_motion": "P 99%"}, {"frequency_cm-1": 322, "symmetry": "B1u", "allowed_in": "infrared", "gruneisen_parameter": 1.74, "slope_cm-1_per_GPa": 4.1, "kinetic_energy_and_motion": "P 89%"}, {"frequency_cm-1": 326, "symmetry": "B3u", "allowed_in": "infrared", "gruneisen_parameter": 1.39, "slope_cm-1_per_GPa": 3.3, "kinetic_energy_and_motion": "P 98%"}, {"frequency_cm-1": 342, "symmetry": "Ag", "allowed_in": "Raman", "gruneisen_parameter": 1.25, "slope_cm-1_per_GPa": 3.1, "kinetic_energy_and_motion": "P 98%; stretches P–P"}, {"frequency_cm-1": 345, "symmetry": "B2g", "allowed_in": "Raman", "gruneisen_parameter": 1.23, "slope_cm-1_per_GPa": 3.1, "kinetic_energy_and_motion": "P 99%; stretches P–P"}, {"frequency_cm-1": 398, "symmetry": "B2g", "allowed_in": "Raman", "gruneisen_parameter": 0.81, "slope_cm-1_per_GPa": 2.4, "kinetic_energy_and_motion": "P 100%; stretches P–P"}, {"frequency_cm-1": 409, "symmetry": "Ag", "allowed_in": "Raman", "gruneisen_parameter": 0.78, "slope_cm-1_per_GPa": 2.3, "kinetic_energy_and_motion": "P 96%; stretches P–P"}], "bulk_modulus_GPa": 136, "percent_change_of_axes_for_1_percent_of_volume": {"a": 0.36, "b": 0.36, "c": 0.28}}, "ground_state": {"method": "r²SCAN", "program": "dft", "energy_above_hull_meV_per_atom": 6, "magnetic_order": "none"}, "notes_on_the_results": {"notes": ["If it's really a metal, free electrons largely hide the infrared lines.", "A separate calculation of its harmonic spectrum, by frozen waves, found no imaginary mode at its own wavevectors.", "The remaining notes are on the crystal's structure and ground state.", "The crystal lies 6 meV per atom above another structure of this formula, one from Alexandria in space group I4/mcm."]}, "run_times": {"this_property": ["r²SCAN relaxation in a fixed cell, 6 runs (12 atoms, 420 k-points): from 16 s (2 steps) to 30 s (6 steps) on 16 vCPUs (AMD EPYC), summing to 2.2 min.", "r²SCAN DFPT Γ-point phonons with their ground state, 3 runs (12 atoms, 420 k-points): 12 to 15 min each on 16 vCPUs (AMD EPYC), summing to 42 min.", "Together these used 12 vCPU-hours."]}}